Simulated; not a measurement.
{"series": "Responses to fields and strains: AlN with 4 X on cation sites, in a cell of 48 formula units, with the dopants in quasi-random arrangement 3, stress-free", "what_changes": "the element X", "about": "These values are gathered from the members' own records, and the series may have further members that aren't given here. A pair of members is compared in the methods that have both. The methods disagree on it if two put it in opposite orders, each by more than any stated margin, and it's otherwise too close to tell if one is within that margin. Signs are counted likewise. A percentage is null where the mean size is within the margin. Agreement between methods doesn't show that they're right.", "quantities": [{"quantity": "the wurtzite phase's static permittivity along c", "methods_and_checks": ["DFT, for one domain at 0 K, from structures that the learned potential PET-MAD proposed. Each functional has its own relaxations. Against measurements, the static permittivity of stress-free cells in r²SCAN+rVV10 had errors of −35 to +15% (9 values) in AlN and its alloys."], "members": [{"member": "B", "r²SCAN+rVV10": 9.54, "r²SCAN": 9.58, "PBEsol": 10.12, "LDA": 9.83, "HSE06": 9.46}, {"member": "Y", "r²SCAN+rVV10": 10.14, "r²SCAN": 10.17, "PBEsol": 10.84, "LDA": 10.57, "HSE06": 10.12}, {"member": "La", "r²SCAN+rVV10": 11.97, "r²SCAN": 11.89, "PBEsol": 12.76, "LDA": 12.64, "HSE06": 11.61}, {"member": "In", "r²SCAN+rVV10": 9.45, "r²SCAN": 9.48, "PBEsol": 10.11, "LDA": 9.82, "HSE06": 9.41}], "agreement": {"margin": 0.05, "all methods": {"on_each_member's_sign": {"agree": 4, "disagree": 0}, "on_each_pair's_order": {"agree": 5, "disagree": 0, "too_close_to_tell": 1}}, "r²SCAN against r²SCAN+rVV10": {"on_each_member's_sign": {"agree": 4, "disagree": 0}, "on_each_pair's_order": {"agree": 6, "disagree": 0}, "mean_difference": 0.005, "mean_absolute_difference_as_percent_of_the_mean_size": 0.4, "mean_absolute_difference_in_changes_between_members_as_percent_of_their_mean_size": 4.4}, "PBEsol against r²SCAN+rVV10": {"on_each_member's_sign": {"agree": 4, "disagree": 0}, "on_each_pair's_order": {"agree": 5, "disagree": 0, "too_close_to_tell": 1}, "mean_difference": 0.682, "mean_absolute_difference_as_percent_of_the_mean_size": 6.6, "mean_absolute_difference_in_changes_between_members_as_percent_of_their_mean_size": 8.2}, "LDA against r²SCAN+rVV10": {"on_each_member's_sign": {"agree": 4, "disagree": 0}, "on_each_pair's_order": {"agree": 5, "disagree": 0, "too_close_to_tell": 1}, "mean_difference": 0.44, "mean_absolute_difference_as_percent_of_the_mean_size": 4.3, "mean_absolute_difference_in_changes_between_members_as_percent_of_their_mean_size": 14.7}, "HSE06 against r²SCAN+rVV10": {"on_each_member's_sign": {"agree": 4, "disagree": 0}, "on_each_pair's_order": {"agree": 5, "disagree": 0, "too_close_to_tell": 1}, "mean_difference": -0.125, "mean_absolute_difference_as_percent_of_the_mean_size": 1.2, "mean_absolute_difference_in_changes_between_members_as_percent_of_their_mean_size": 13.0}}}, {"quantity": "the wurtzite phase's e33, in C/m²", "methods_and_checks": ["DFT, for one domain at 0 K, from structures that the learned potential PET-MAD proposed. Each functional has its own relaxations. Against measurements, the constants e of stress-free cells in r²SCAN+rVV10 had errors of −13 to +24% (14 values) in AlN and its alloys."], "members": [{"member": "B", "r²SCAN+rVV10": 1.42, "r²SCAN": 1.37, "PBEsol": 1.53, "LDA": 1.6, "HSE06": 1.47}, {"member": "Y", "r²SCAN+rVV10": 1.68, "r²SCAN": 1.63, "PBEsol": 1.76, "LDA": 1.83, "HSE06": 1.71}, {"member": "La", "r²SCAN+rVV10": 1.62, "r²SCAN": 1.56, "PBEsol": 1.71, "LDA": 1.79, "HSE06": 1.6}, {"member": "In", "r²SCAN+rVV10": 1.44, "r²SCAN": 1.39, "PBEsol": 1.49, "LDA": 1.55, "HSE06": 1.45}], "agreement": {"margin": 0.015, "all methods": {"on_each_member's_sign": {"agree": 4, "disagree": 0}, "on_each_pair's_order": {"agree": 5, "disagree": 1}}, "r²SCAN against r²SCAN+rVV10": {"on_each_member's_sign": {"agree": 4, "disagree": 0}, "on_each_pair's_order": {"agree": 6, "disagree": 0}, "mean_difference": -0.0525, "mean_absolute_difference_as_percent_of_the_mean_size": 3.4, "mean_absolute_difference_in_changes_between_members_as_percent_of_their_mean_size": 3.1}, "PBEsol against r²SCAN+rVV10": {"on_each_member's_sign": {"agree": 4, "disagree": 0}, "on_each_pair's_order": {"agree": 5, "disagree": 1}, "mean_difference": 0.0825, "mean_absolute_difference_as_percent_of_the_mean_size": 5.4, "mean_absolute_difference_in_changes_between_members_as_percent_of_their_mean_size": 19.8}, "LDA against r²SCAN+rVV10": {"on_each_member's_sign": {"agree": 4, "disagree": 0}, "on_each_pair's_order": {"agree": 5, "disagree": 1}, "mean_difference": 0.153, "mean_absolute_difference_as_percent_of_the_mean_size": 9.9, "mean_absolute_difference_in_changes_between_members_as_percent_of_their_mean_size": 24.0}, "HSE06 against r²SCAN+rVV10": {"on_each_member's_sign": {"agree": 4, "disagree": 0}, "on_each_pair's_order": {"agree": 5, "disagree": 1}, "mean_difference": 0.0175, "mean_absolute_difference_as_percent_of_the_mean_size": 1.8, "mean_absolute_difference_in_changes_between_members_as_percent_of_their_mean_size": 24.0}}}, {"quantity": "the wurtzite phase's d33 with its plane clamped, in pm/V", "methods_and_checks": ["DFT, for one domain at 0 K, from structures that the learned potential PET-MAD proposed. Each functional has its own relaxations. Against measurements, the constants d of stress-free cells in r²SCAN+rVV10 had errors of −22 to +28% (9 values) in AlN and its alloys."], "members": [{"member": "B", "r²SCAN+rVV10": 3.57, "r²SCAN": 3.46, "PBEsol": 4.15, "LDA": 4.13, "HSE06": 3.7}, {"member": "Y", "r²SCAN+rVV10": 5.11, "r²SCAN": 4.96, "PBEsol": 5.84, "LDA": 5.8, "HSE06": 5.26}, {"member": "La", "r²SCAN+rVV10": 4.9, "r²SCAN": 4.71, "PBEsol": 5.58, "LDA": 5.59, "HSE06": 4.86}, {"member": "In", "r²SCAN+rVV10": 3.86, "r²SCAN": 3.75, "PBEsol": 4.32, "LDA": 4.28, "HSE06": 3.91}], "agreement": {"margin": 0.05, "all methods": {"on_each_member's_sign": {"agree": 4, "disagree": 0}, "on_each_pair's_order": {"agree": 6, "disagree": 0}}, "r²SCAN against r²SCAN+rVV10": {"on_each_member's_sign": {"agree": 4, "disagree": 0}, "on_each_pair's_order": {"agree": 6, "disagree": 0}, "mean_difference": -0.14, "mean_absolute_difference_as_percent_of_the_mean_size": 3.2, "mean_absolute_difference_in_changes_between_members_as_percent_of_their_mean_size": 4.9}, "PBEsol against r²SCAN+rVV10": {"on_each_member's_sign": {"agree": 4, "disagree": 0}, "on_each_pair's_order": {"agree": 6, "disagree": 0}, "mean_difference": 0.613, "mean_absolute_difference_as_percent_of_the_mean_size": 14.0, "mean_absolute_difference_in_changes_between_members_as_percent_of_their_mean_size": 16.1}, "LDA against r²SCAN+rVV10": {"on_each_member's_sign": {"agree": 4, "disagree": 0}, "on_each_pair's_order": {"agree": 6, "disagree": 0}, "mean_difference": 0.59, "mean_absolute_difference_as_percent_of_the_mean_size": 13.5, "mean_absolute_difference_in_changes_between_members_as_percent_of_their_mean_size": 16.6}, "HSE06 against r²SCAN+rVV10": {"on_each_member's_sign": {"agree": 4, "disagree": 0}, "on_each_pair's_order": {"agree": 6, "disagree": 0}, "mean_difference": 0.0725, "mean_absolute_difference_as_percent_of_the_mean_size": 2.1, "mean_absolute_difference_in_changes_between_members_as_percent_of_their_mean_size": 11.5}}}, {"quantity": "the wurtzite phase's thickness coupling kt², in %", "methods_and_checks": ["DFT, for one domain at 0 K, from structures that the learned potential PET-MAD proposed. Each functional has its own relaxations. Against measurements, the coupling of stress-free cells in r²SCAN+rVV10 had errors of −4 to +94% (7 values) in AlN and its alloys."], "members": [{"member": "B", "r²SCAN+rVV10": 5.7, "r²SCAN": 5.3, "PBEsol": 6.6, "LDA": 7.0, "HSE06": 6.1}, {"member": "Y", "r²SCAN+rVV10": 8.7, "r²SCAN": 8.2, "PBEsol": 9.7, "LDA": 10.2, "HSE06": 9.1}, {"member": "La", "r²SCAN+rVV10": 7.0, "r²SCAN": 6.5, "PBEsol": 7.8, "LDA": 8.2, "HSE06": 7.0}, {"member": "In", "r²SCAN+rVV10": 6.2, "r²SCAN": 5.8, "PBEsol": 6.7, "LDA": 7.1, "HSE06": 6.4}], "agreement": {"margin": 0.15, "all methods": {"on_each_member's_sign": {"agree": 4, "disagree": 0}, "on_each_pair's_order": {"agree": 5, "disagree": 0, "too_close_to_tell": 1}}, "r²SCAN against r²SCAN+rVV10": {"on_each_member's_sign": {"agree": 4, "disagree": 0}, "on_each_pair's_order": {"agree": 6, "disagree": 0}, "mean_difference": -0.45, "mean_absolute_difference_as_percent_of_the_mean_size": 6.5, "mean_absolute_difference_in_changes_between_members_as_percent_of_their_mean_size": 4.1}, "PBEsol against r²SCAN+rVV10": {"on_each_member's_sign": {"agree": 4, "disagree": 0}, "on_each_pair's_order": {"agree": 5, "disagree": 0, "too_close_to_tell": 1}, "mean_difference": 0.8, "mean_absolute_difference_as_percent_of_the_mean_size": 11.6, "mean_absolute_difference_in_changes_between_members_as_percent_of_their_mean_size": 16.3}, "LDA against r²SCAN+rVV10": {"on_each_member's_sign": {"agree": 4, "disagree": 0}, "on_each_pair's_order": {"agree": 5, "disagree": 0, "too_close_to_tell": 1}, "mean_difference": 1.22, "mean_absolute_difference_as_percent_of_the_mean_size": 17.8, "mean_absolute_difference_in_changes_between_members_as_percent_of_their_mean_size": 19.4}, "HSE06 against r²SCAN+rVV10": {"on_each_member's_sign": {"agree": 4, "disagree": 0}, "on_each_pair's_order": {"agree": 6, "disagree": 0}, "mean_difference": 0.25, "mean_absolute_difference_as_percent_of_the_mean_size": 3.6, "mean_absolute_difference_in_changes_between_members_as_percent_of_their_mean_size": 14.3}}}, {"quantity": "the wurtzite phase's C33, in GPa", "methods_and_checks": ["DFT, for one domain at 0 K, from structures that the learned potential PET-MAD proposed. Each functional has its own relaxations. Against measurements, the stiffness of stress-free cells in r²SCAN+rVV10 had errors of −16 to +14% (19 values) in AlN and its alloys."], "members": [{"member": "B", "r²SCAN+rVV10": 398.0, "r²SCAN": 397.0, "PBEsol": 369.0, "LDA": 386.0, "HSE06": 396.0}, {"member": "Y", "r²SCAN+rVV10": 328.0, "r²SCAN": 328.0, "PBEsol": 301.0, "LDA": 315.0, "HSE06": 324.0}, {"member": "La", "r²SCAN+rVV10": 332.0, "r²SCAN": 331.0, "PBEsol": 306.0, "LDA": 320.0, "HSE06": 330.0}, {"member": "In", "r²SCAN+rVV10": 372.0, "r²SCAN": 371.0, "PBEsol": 345.0, "LDA": 362.0, "HSE06": 370.0}], "agreement": {"margin": 1.5, "all methods": {"on_each_member's_sign": {"agree": 4, "disagree": 0}, "on_each_pair's_order": {"agree": 6, "disagree": 0}}, "r²SCAN against r²SCAN+rVV10": {"on_each_member's_sign": {"agree": 4, "disagree": 0}, "on_each_pair's_order": {"agree": 6, "disagree": 0}, "mean_difference": -0.75, "mean_absolute_difference_as_percent_of_the_mean_size": 0.2, "mean_absolute_difference_in_changes_between_members_as_percent_of_their_mean_size": 1.2}, "PBEsol against r²SCAN+rVV10": {"on_each_member's_sign": {"agree": 4, "disagree": 0}, "on_each_pair's_order": {"agree": 6, "disagree": 0}, "mean_difference": -27.2, "mean_absolute_difference_as_percent_of_the_mean_size": 7.6, "mean_absolute_difference_in_changes_between_members_as_percent_of_their_mean_size": 3.6}, "LDA against r²SCAN+rVV10": {"on_each_member's_sign": {"agree": 4, "disagree": 0}, "on_each_pair's_order": {"agree": 6, "disagree": 0}, "mean_difference": -11.8, "mean_absolute_difference_as_percent_of_the_mean_size": 3.3, "mean_absolute_difference_in_changes_between_members_as_percent_of_their_mean_size": 3.6}, "HSE06 against r²SCAN+rVV10": {"on_each_member's_sign": {"agree": 4, "disagree": 0}, "on_each_pair's_order": {"agree": 6, "disagree": 0}, "mean_difference": -2.5, "mean_absolute_difference_as_percent_of_the_mean_size": 0.7, "mean_absolute_difference_in_changes_between_members_as_percent_of_their_mean_size": 2.4}}}]}